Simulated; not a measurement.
{"formula": "C10H15ClN4O2S", "space_group": "P-1", "property": "Bader charges", "method": {"name": "r²SCAN+rVV10, with Bader's analysis of the density", "program": "our DFT code", "known_error": "In our tests on over 100 crystals, our DFT code's and VASP's mean charges of an element differed by 0.01 e in the median, and by about 0.3 e at most, in perchlorates, where our DFT code's match a calculation with all the electrons."}, "notes": ["Sites are numbered by element in the order of the structure's list, and are given only where an element's atoms differ by 0.05 e or more.", "A Bader charge is not an oxidation state: in a salt it's usually smaller, and in an alloy it also counts how the atoms share the space.", "Our own script averages the atoms' charges, and gives any maximum of the density on a bond between two like atoms of a non-metal or metalloid to those atoms."], "caution": "The crystal's structure or ground state is in some doubt; see the notes after the results.", "values": {"mean_charges_e": {"C": 0.39, "H": 0.23, "O": -1.18, "N": -1.07, "S": 0.03, "Cl": -0.77}, "charges_of_unlike_sites_e": {"C1": 0.47, "C2": 0.66, "C3": 0.52, "C4": 0.05, "C5": 0.01, "C6": -0.04, "C7": 0.5, "C8": 0.64, "C9": 0.72, "C10": 0.35, "H1": 0.13, "H2": 0.06, "H3": 0.07, "H4": 0.64, "H5": 0.51, "H6": 0.07, "H7": 0.1, "H8": 0.06, "H9": 0.03, "H10": 0.11, "H11": 0.59, "H12": 0.47, "H13": 0.07, "H14": 0.04, "H15": 0.52, "N1": -1.38, "N2": -0.79, "N3": -0.82, "N4": -1.29}, "mean_basin_volumes_Å3": {"C": 8.6, "H": 5.1, "O": 16.1, "N": 12.7, "S": 29.0, "Cl": 36.2}}, "structure": {"cell": {"a": 7.555, "b": 7.925, "c": 12.3, "alpha": 76.02, "beta": 77.1, "gamma": 63.02}, "sites": [["C", "2i", 0.0312, 0.2943, 0.196], ["C", "2i", 0.0315, 0.0194, 0.684], ["C", "2i", 0.0881, 0.9701, 0.2108], ["C", "2i", 0.0891, 0.6868, 0.7016], ["C", "2i", 0.1254, 0.8452, 0.6396], ["C", "2i", 0.1814, 0.7952, 0.1574], ["C", "2i", 0.1784, 0.4971, 0.6611], ["C", "2i", 0.258, 0.8293, 0.5342], ["C", "2i", 0.42, 0.1398, 0.3254], ["C", "2i", 0.4249, 0.7326, 0.8519], ["H", "2i", 0.0638, 0.4097, 0.1427], ["H", "2i", 0.0676, 0.7813, 0.1226], ["H", "2i", 0.0958, 0.4136, 0.7076], ["H", "2i", 0.1416, 0.1504, 0.5578], ["H", "2i", 0.1998, 0.1255, 0.0772], ["H", "2i", 0.168, 0.5152, 0.5717], ["H", "2i", 0.2412, 0.667, 0.2204], ["H", "2i", 0.3015, 0.8008, 0.0905], ["H", "2i", 0.2822, 0.7967, 0.9043], ["H", "2i", 0.3402, 0.6918, 0.5046], ["H", "2i", 0.3888, 0.3549, 0.7567], ["H", "2i", 0.4134, 0.0102, 0.8047], ["H", "2i", 0.419, 0.6349, 0.8054], ["H", "2i", 0.4577, 0.3481, 0.0929], ["H", "2i", 0.4912, 0.8414, 0.3583], ["O", "2i", 0.0511, 0.1788, 0.6311], ["O", "2i", 0.3869, 0.3931, 0.6746], ["N", "2i", 0.1138, 0.1275, 0.1562], ["N", "2i", 0.277, 0.9827, 0.479], ["N", "2i", 0.4025, 0.9744, 0.3837], ["N", "2i", 0.4615, 0.8854, 0.7736], ["S", "2i", 0.3034, 0.3472, 0.3756], ["Cl", "2i", 0.3068, 0.2287, 0.9189]], "relaxed_in": "r²SCAN+rVV10", "starting_structure": "a measured one from the Crystallography Open Database"}, "ground_state": {"method": "r²SCAN+rVV10", "program": "our DFT code", "energy_above_hull_meV_per_atom": 216, "magnetic_order": "none"}, "notes_on_the_results": {"notes": ["The remaining notes are on the crystal's structure and ground state.", "In our tests on crystals of molecules, so narrow a gap in r²SCAN+rVV10 was typically 25 to 40% narrower than HSE06's, which may itself be too narrow."]}, "run_times": {"this_property": ["Our DFT code, r²SCAN+rVV10 single point with Bader charges (66 atoms, 75 k-points): 36 s on 16 vCPUs (AMD EPYC)."]}}